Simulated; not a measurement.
{"series": "added F, on bare Cu(100)", "what_changes": "the coverage", "about": "These values are gathered from the members' own records, and the series may have further members that aren't given here. A pair of members is compared in the methods that have both. The methods disagree on it if two put it in opposite orders, each by more than any stated margin, and it's otherwise too close to tell if one is within that margin. Signs are counted likewise. A percentage is null where the mean size is within the margin. Agreement between methods doesn't show that they're right.", "quantities": [{"quantity": "the mean energy of 1/2 F₂(g) → F(surface), in eV", "methods_and_checks": ["r²SCAN+rVV10, on the lowest structures that a search on learned potentials and DFT's relaxations found. A mean or a change counts from the starting surface. RPBE and rev-vdW-DF2 are single points on the r²SCAN+rVV10 structures and lattice, and of those only rev-vdW-DF2 has dispersion. The cell keeps the untreated lattice, so a modified layer can be strained. Energies have no zero-point, thermal or spin–orbit terms, and none is a barrier. Against measurements, r²SCAN+rVV10 overbound atoms on metals by a mean 12% of their bonds (28% for halogens), where RPBE erred by 5%, and its shifts of levels were off by 38%. Both missed our marks."], "members": [{"member": "1.0 per nm², or 1/16 for each (1×1) cell of the unreconstructed face", "note": "The added atoms lie on the surface, and break none of its back bonds.", "r²SCAN+rVV10": -3.31, "RPBE": -2.67, "rev-vdW-DF2": -2.97}, {"member": "3.9 per nm², or 1/4 for each (1×1) cell of the unreconstructed face", "note": "The added atoms lie on the surface, and break none of its back bonds.", "r²SCAN+rVV10": -3.3, "RPBE": -2.65, "rev-vdW-DF2": -2.96}, {"member": "7.9 per nm², or 1/2 for each (1×1) cell of the unreconstructed face", "note": "The added atoms lie on the surface, and break none of its back bonds.", "r²SCAN+rVV10": -3.26, "RPBE": -2.57, "rev-vdW-DF2": -2.9}, {"member": "11.8 per nm², or 3/4 for each (1×1) cell of the unreconstructed face", "note": "Back bonds broken in the cell: 4. Added atoms that lie beneath a neighbour: 0. Atoms other than H, N, O, S and halogens that lie over 1.2 Å from the starting places that they best match: 1 Cu (up to 1.6 Å; 1 lifted by over 1.5 Å, and at most 1.6). A structure with no broken back bond, and no added atom beneath a neighbour, is within 0.01 eV for each added atom, which is too near to rank.", "r²SCAN+rVV10": -3.12, "RPBE": -2.39, "rev-vdW-DF2": -2.74}, {"member": "15.8 per nm², or 1 for each (1×1) cell of the unreconstructed face", "note": "Back bonds broken in the cell: 19. Added atoms that lie beneath a neighbour: 7. Atoms other than H, N, O, S and halogens that lie over 1.2 Å from the starting places that they best match: 3 Cu (up to 2.8 Å; 3 lifted by over 1.5 Å, and at most 2.6).", "r²SCAN+rVV10": -3.0, "RPBE": -2.31, "rev-vdW-DF2": -2.62}, {"member": "23.7 per nm², or 3/2 for each (1×1) cell of the unreconstructed face", "note": "Back bonds broken in the cell: 44. Added atoms that lie beneath a neighbour: 12. Atoms other than H, N, O, S and halogens that lie over 1.2 Å from the starting places that they best match: 8 Cu (up to 4.1 Å; 6 lifted by over 1.5 Å, and at most 3.4). With so many moved, another matching of the atoms could give far fewer broken and new bonds.", "r²SCAN+rVV10": -2.9, "RPBE": -2.22, "rev-vdW-DF2": -2.51}], "agreement": {"margin": 0.03, "all methods": {"on_each_member's_sign": {"agree": 6, "disagree": 0}, "on_each_pair's_order": {"agree": 14, "disagree": 0, "too_close_to_tell": 1}}, "RPBE against r²SCAN+rVV10": {"on_each_member's_sign": {"agree": 6, "disagree": 0}, "on_each_pair's_order": {"agree": 14, "disagree": 0, "too_close_to_tell": 1}, "mean_difference": 0.68, "mean_absolute_difference_as_percent_of_the_mean_size": 21.6, "mean_absolute_difference_in_changes_between_members_as_percent_of_their_mean_size": 18.8}, "rev-vdW-DF2 against r²SCAN+rVV10": {"on_each_member's_sign": {"agree": 6, "disagree": 0}, "on_each_pair's_order": {"agree": 14, "disagree": 0, "too_close_to_tell": 1}, "mean_difference": 0.365, "mean_absolute_difference_as_percent_of_the_mean_size": 11.6, "mean_absolute_difference_in_changes_between_members_as_percent_of_their_mean_size": 12.6}}}, {"quantity": "the change of the work function, in eV", "methods_and_checks": [{"for": ["1.0 per nm², or 1/16 for each (1×1) cell of the unreconstructed face", "3.9 per nm², or 1/4 for each (1×1) cell of the unreconstructed face", "7.9 per nm², or 1/2 for each (1×1) cell of the unreconstructed face"], "about": "r²SCAN+rVV10, on the lowest structures that a search on learned potentials and DFT's relaxations found. A mean or a change counts from the starting surface. RPBE and rev-vdW-DF2 are single points on the r²SCAN+rVV10 structures and lattice, and of those only rev-vdW-DF2 has dispersion. The cell keeps the untreated lattice, so a modified layer can be strained. Energies have no zero-point, thermal or spin–orbit terms, and none is a barrier. Against measurements, r²SCAN+rVV10 overbound atoms on metals by a mean 12% of their bonds (28% for halogens), where RPBE erred by 5%, and its shifts of levels were off by 38%. Both missed our marks."}, {"for": ["11.8 per nm², or 3/4 for each (1×1) cell of the unreconstructed face", "15.8 per nm², or 1 for each (1×1) cell of the unreconstructed face", "23.7 per nm², or 3/2 for each (1×1) cell of the unreconstructed face"], "about": "r²SCAN+rVV10, on the lowest structures that a search on learned potentials and DFT's relaxations found. A mean or a change counts from the starting surface. RPBE and rev-vdW-DF2 are single points on the r²SCAN+rVV10 structures and lattice, and of those only rev-vdW-DF2 has dispersion. The cell keeps the untreated lattice, so a modified layer can be strained. Energies have no zero-point, thermal or spin–orbit terms, and none is a barrier. Against measurements, r²SCAN+rVV10 overbound atoms on metals by a mean 12% of their bonds (28% for halogens), where RPBE erred by 5%, and its shifts of levels were off by 38%. Both missed our marks. A rebuilt layer's shift of levels depends on the structure that its search ended in, which all the methods share. In 76 such layers a second search moved it by a mean 22% (0.24 eV) in r²SCAN+rVV10, and by up to 2 eV, with a change of sign. It moved 78 plain overlayers' shifts by a mean 4%, and seven of those by 0.05 to 0.5 eV."}], "members": [{"member": "1.0 per nm², or 1/16 for each (1×1) cell of the unreconstructed face", "r²SCAN+rVV10": 0.3, "RPBE": 0.29, "rev-vdW-DF2": 0.3}, {"member": "3.9 per nm², or 1/4 for each (1×1) cell of the unreconstructed face", "r²SCAN+rVV10": 1.11, "RPBE": 1.08, "rev-vdW-DF2": 1.09}, {"member": "7.9 per nm², or 1/2 for each (1×1) cell of the unreconstructed face", "r²SCAN+rVV10": 2.21, "RPBE": 2.11, "rev-vdW-DF2": 2.12}, {"member": "11.8 per nm², or 3/4 for each (1×1) cell of the unreconstructed face", "r²SCAN+rVV10": 1.98, "RPBE": 1.96, "rev-vdW-DF2": 2.01}, {"member": "15.8 per nm², or 1 for each (1×1) cell of the unreconstructed face", "r²SCAN+rVV10": 1.88, "RPBE": 1.93, "rev-vdW-DF2": 1.99}, {"member": "23.7 per nm², or 3/2 for each (1×1) cell of the unreconstructed face", "r²SCAN+rVV10": 1.78, "RPBE": 2.01, "rev-vdW-DF2": 2.05}], "agreement": {"margin": 0.03, "all methods": {"on_each_member's_sign": {"agree": 6, "disagree": 0}, "on_each_pair's_order": {"agree": 12, "disagree": 2, "too_close_to_tell": 1}}, "RPBE against r²SCAN+rVV10": {"on_each_member's_sign": {"agree": 6, "disagree": 0}, "on_each_pair's_order": {"agree": 12, "disagree": 2, "too_close_to_tell": 1}, "mean_difference": 0.02, "mean_absolute_difference_as_percent_of_the_mean_size": 4.8, "mean_absolute_difference_in_changes_between_members_as_percent_of_their_mean_size": 15.5}, "rev-vdW-DF2 against r²SCAN+rVV10": {"on_each_member's_sign": {"agree": 6, "disagree": 0}, "on_each_pair's_order": {"agree": 12, "disagree": 2, "too_close_to_tell": 1}, "mean_difference": 0.05, "mean_absolute_difference_as_percent_of_the_mean_size": 5.6, "mean_absolute_difference_in_changes_between_members_as_percent_of_their_mean_size": 18.1}}}, {"quantity": "the energy to take off Cu(g), in eV", "methods_and_checks": ["r²SCAN+rVV10. Each value is one local removal from the lowest structure that a search found, with ligands from within 5 Å. What stays behind was only relaxed, so a value is an upper bound, and can jump by several eV between members with the atom that was within reach and how well its hole heals. All the methods share those structures, so their agreement doesn't make such a jump a trend in etching. None has been checked against a measurement. RPBE and rev-vdW-DF2 are single points on the r²SCAN+rVV10 structures and lattice, and of those only rev-vdW-DF2 has dispersion. The cell keeps the untreated lattice, so a modified layer can be strained. Energies have no zero-point, thermal or spin–orbit terms, and none is a barrier."], "members": [{"member": "1.0 per nm², or 1/16 for each (1×1) cell of the unreconstructed face", "note": "Bonds cut: 8 Cu–Cu and 1 Cu–F.", "r²SCAN+rVV10": 4.52, "RPBE": 3.28, "rev-vdW-DF2": 3.93}, {"member": "3.9 per nm², or 1/4 for each (1×1) cell of the unreconstructed face", "note": "Bonds cut: 8 Cu–Cu and 1 Cu–F.", "r²SCAN+rVV10": 4.23, "RPBE": 2.99, "rev-vdW-DF2": 3.67}, {"member": "7.9 per nm², or 1/2 for each (1×1) cell of the unreconstructed face", "note": "Bonds cut: 8 Cu–Cu and 1 Cu–F.", "r²SCAN+rVV10": 4.27, "RPBE": 3.01, "rev-vdW-DF2": 3.71}, {"member": "11.8 per nm², or 3/4 for each (1×1) cell of the unreconstructed face", "note": "Bonds cut: 8 Cu–Cu and 2 Cu–F.", "r²SCAN+rVV10": 4.34, "RPBE": 2.99, "rev-vdW-DF2": 3.73}, {"member": "15.8 per nm², or 1 for each (1×1) cell of the unreconstructed face", "note": "Bonds cut: 6 Cu–Cu and 2 Cu–F.", "r²SCAN+rVV10": 3.98, "RPBE": 2.92, "rev-vdW-DF2": 3.49}, {"member": "23.7 per nm², or 3/2 for each (1×1) cell of the unreconstructed face", "note": "Bonds cut: 7 Cu–Cu and 2 Cu–F.", "r²SCAN+rVV10": 4.39, "RPBE": 3.01, "rev-vdW-DF2": 3.76}], "agreement": {"margin": 0.03, "all methods": {"on_each_member's_sign": {"agree": 6, "disagree": 0}, "on_each_pair's_order": {"agree": 9, "disagree": 0, "too_close_to_tell": 6}}, "RPBE against r²SCAN+rVV10": {"on_each_member's_sign": {"agree": 6, "disagree": 0}, "on_each_pair's_order": {"agree": 9, "disagree": 0, "too_close_to_tell": 6}, "mean_difference": -1.25, "mean_absolute_difference_as_percent_of_the_mean_size": 29.3, "mean_absolute_difference_in_changes_between_members_as_percent_of_their_mean_size": 60.0}, "rev-vdW-DF2 against r²SCAN+rVV10": {"on_each_member's_sign": {"agree": 6, "disagree": 0}, "on_each_pair's_order": {"agree": 13, "disagree": 0, "too_close_to_tell": 2}, "mean_difference": -0.573, "mean_absolute_difference_as_percent_of_the_mean_size": 13.4, "mean_absolute_difference_in_changes_between_members_as_percent_of_their_mean_size": 27.1}}}, {"quantity": "the energy to take off CuF(g), in eV", "methods_and_checks": ["r²SCAN+rVV10. Each value is one local removal from the lowest structure that a search found, with ligands from within 5 Å. What stays behind was only relaxed, so a value is an upper bound, and can jump by several eV between members with the atom that was within reach and how well its hole heals. All the methods share those structures, so their agreement doesn't make such a jump a trend in etching. None has been checked against a measurement. RPBE and rev-vdW-DF2 are single points on the r²SCAN+rVV10 structures and lattice, and of those only rev-vdW-DF2 has dispersion. The cell keeps the untreated lattice, so a modified layer can be strained. Energies have no zero-point, thermal or spin–orbit terms, and none is a barrier."], "members": [{"member": "1.0 per nm², or 1/16 for each (1×1) cell of the unreconstructed face", "note": "Bonds cut: 8 Cu–Cu and 1 Cu–F. It had 1 of its 1 ligand already.", "r²SCAN+rVV10": 4.55, "RPBE": 2.99, "rev-vdW-DF2": 3.8}, {"member": "3.9 per nm², or 1/4 for each (1×1) cell of the unreconstructed face", "note": "Bonds cut: 8 Cu–Cu and 1 Cu–F. It had 1 of its 1 ligand already.", "r²SCAN+rVV10": 4.11, "RPBE": 2.46, "rev-vdW-DF2": 3.36}, {"member": "7.9 per nm², or 1/2 for each (1×1) cell of the unreconstructed face", "note": "Bonds cut: 1 Cu–F and 8 Cu–Cu. It had 1 of its 1 ligand already.", "r²SCAN+rVV10": 3.89, "RPBE": 2.13, "rev-vdW-DF2": 3.12}, {"member": "11.8 per nm², or 3/4 for each (1×1) cell of the unreconstructed face", "note": "Bonds cut: 7 Cu–Cu and 3 Cu–F. It had 1 of its 1 ligand already.", "r²SCAN+rVV10": 3.67, "RPBE": 1.92, "rev-vdW-DF2": 2.78}, {"member": "15.8 per nm², or 1 for each (1×1) cell of the unreconstructed face", "note": "Bonds cut: 7 Cu–Cu and 7 Cu–F. It had 1 of its 1 ligand, but by the net change it left 1 of those behind, and took 1 from other atoms.", "r²SCAN+rVV10": 3.36, "RPBE": 1.7, "rev-vdW-DF2": 2.63}, {"member": "23.7 per nm², or 3/2 for each (1×1) cell of the unreconstructed face", "note": "Bonds cut: 7 Cu–Cu and 5 Cu–F. It had 1 of its 1 ligand, but by the net change it left 1 of those behind, and took 1 from other atoms.", "r²SCAN+rVV10": 3.65, "RPBE": 1.78, "rev-vdW-DF2": 2.77}], "agreement": {"margin": 0.03, "all methods": {"on_each_member's_sign": {"agree": 6, "disagree": 0}, "on_each_pair's_order": {"agree": 14, "disagree": 0, "too_close_to_tell": 1}}, "RPBE against r²SCAN+rVV10": {"on_each_member's_sign": {"agree": 6, "disagree": 0}, "on_each_pair's_order": {"agree": 14, "disagree": 0, "too_close_to_tell": 1}, "mean_difference": -1.71, "mean_absolute_difference_as_percent_of_the_mean_size": 44.1, "mean_absolute_difference_in_changes_between_members_as_percent_of_their_mean_size": 26.1}, "rev-vdW-DF2 against r²SCAN+rVV10": {"on_each_member's_sign": {"agree": 6, "disagree": 0}, "on_each_pair's_order": {"agree": 14, "disagree": 0, "too_close_to_tell": 1}, "mean_difference": -0.795, "mean_absolute_difference_as_percent_of_the_mean_size": 20.5, "mean_absolute_difference_in_changes_between_members_as_percent_of_their_mean_size": 16.0}}}, {"quantity": "the energy to take off CuF₂(g), in eV", "methods_and_checks": ["r²SCAN+rVV10. Each value is one local removal from the lowest structure that a search found, with ligands from within 5 Å. What stays behind was only relaxed, so a value is an upper bound, and can jump by several eV between members with the atom that was within reach and how well its hole heals. All the methods share those structures, so their agreement doesn't make such a jump a trend in etching. None has been checked against a measurement. RPBE and rev-vdW-DF2 are single points on the r²SCAN+rVV10 structures and lattice, and of those only rev-vdW-DF2 has dispersion. The cell keeps the untreated lattice, so a modified layer can be strained. Energies have no zero-point, thermal or spin–orbit terms, and none is a barrier."], "members": [{"member": "3.9 per nm², or 1/4 for each (1×1) cell of the unreconstructed face", "note": "Bonds cut: 8 Cu–Cu and 3 Cu–F. It had 1 of its 2 ligands, and took 1 from other atoms.", "r²SCAN+rVV10": 4.37, "RPBE": 2.6, "rev-vdW-DF2": 3.7}, {"member": "7.9 per nm², or 1/2 for each (1×1) cell of the unreconstructed face", "note": "Bonds cut: 8 Cu–Cu and 3 Cu–F. It had 1 of its 2 ligands, and took 1 from other atoms.", "r²SCAN+rVV10": 4.07, "RPBE": 2.05, "rev-vdW-DF2": 3.34}, {"member": "11.8 per nm², or 3/4 for each (1×1) cell of the unreconstructed face", "note": "Bonds cut: 6 Cu–F. It had 2 of its 2 ligands already.", "r²SCAN+rVV10": 3.27, "RPBE": 1.23, "rev-vdW-DF2": 2.42}, {"member": "15.8 per nm², or 1 for each (1×1) cell of the unreconstructed face", "note": "Bonds cut: 4 Cu–F. It had 2 of its 2 ligands already.", "r²SCAN+rVV10": 3.02, "RPBE": 1.45, "rev-vdW-DF2": 2.12}, {"member": "23.7 per nm², or 3/2 for each (1×1) cell of the unreconstructed face", "note": "Bonds cut: 7 Cu–Cu and 5 Cu–F. It had 2 of its 2 ligands already.", "r²SCAN+rVV10": 3.61, "RPBE": 1.2, "rev-vdW-DF2": 2.56}], "agreement": {"margin": 0.03, "all methods": {"on_each_member's_sign": {"agree": 5, "disagree": 0}, "on_each_pair's_order": {"agree": 7, "disagree": 2, "too_close_to_tell": 1}}, "RPBE against r²SCAN+rVV10": {"on_each_member's_sign": {"agree": 5, "disagree": 0}, "on_each_pair's_order": {"agree": 7, "disagree": 2, "too_close_to_tell": 1}, "mean_difference": -1.96, "mean_absolute_difference_as_percent_of_the_mean_size": 53.5, "mean_absolute_difference_in_changes_between_members_as_percent_of_their_mean_size": 55.7}, "rev-vdW-DF2 against r²SCAN+rVV10": {"on_each_member's_sign": {"agree": 5, "disagree": 0}, "on_each_pair's_order": {"agree": 10, "disagree": 0}, "mean_difference": -0.84, "mean_absolute_difference_as_percent_of_the_mean_size": 22.9, "mean_absolute_difference_in_changes_between_members_as_percent_of_their_mean_size": 26.6}}}]}